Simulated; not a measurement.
{"formula": "BaSrAu2P2", "space_group": "P-3m1", "property": "plasma frequency and Fermi velocity", "method": {"name": "r²SCAN", "program": "The DFT code and BoltzTraP2 26.3.1", "known_error": "In our tests on 28 metals, its plasma frequencies missed the measured ones by 13% in the median and were mostly too high, most of all in the magnets Fe and FeSn, at 1.7 and 2.6 times the measured."}, "notes": ["BoltzTraP2 interpolated the bands from 3329 irreducible k-points. The sums over the Fermi surface are at 300 K, without spin–orbit coupling. The plasma frequency is Drude's, unscreened. All electrons are taken to have one mean free path λ, which isn't calculated. Correlations that make electrons heavier are left out."], "caution": "Some of these results are doubtful; see the notes after them.", "values": {"plasma_frequency_eV": 1.02, "rms_fermi_velocity_1e5_m_per_s": 3.56, "resistivity_times_mean_free_path_1e-16_ohm_m2": 205, "lowest_plasma_frequency_eV": 0.41, "highest_plasma_frequency_eV": 1.22, "resistivity_times_mean_free_path_along_best_axis_1e-16_ohm_m2": 151, "resistivity_times_mean_free_path_along_worst_axis_1e-16_ohm_m2": 735}, "structure": {"cell": {"a": 4.387, "c": 8.793}, "sites": [["Ba", "1a", 0, 0, 0], ["Sr", "1b", 0, 0, 0.5], ["Au", "2d", "1/3", "2/3", 0.2638], ["P", "2d", "1/3", "2/3", 0.7403]], "relaxed_in": "r²SCAN", "starting_structure": "a calculated one from the Open Quantum Materials Database"}, "ground_state": {"method": "r²SCAN", "program": "dft", "energy_above_hull_meV_per_atom": 1, "magnetic_order": "none"}, "notes_on_the_results": {"notes": ["The plasma frequency is 1.22 eV in the ab plane and 0.41 along c, with a root mean square of 1.02. On their own k-mesh, these sums have 0.077 states per eV and atom at the Fermi level.", "The resistivity times λ is 151 × 10⁻¹⁶ Ω m² in the ab plane and 735 along c, with a harmonic mean of 205.", "In this method it has few carriers, whose number rests on a slight overlap of the bands, so these figures are only rough."]}, "run_times": {"this_property": ["r²SCAN single point with band energies, 2 runs (6 atoms, 405 k-points): 16 s (bands at 69 k-points) and 25 s (bands at 192 k-points) on 4 vCPUs (AMD EPYC).", "r²SCAN single point with band energies, 8 runs (6 atoms, 405 k-points): from 10 s (bands at 320 k-points) to 23 s (bands at 1,664 k-points) on 16 vCPUs (AMD EPYC), summing to 2.0 min.", "BoltzTraP2, band interpolation and Boltzmann transport, 4 runs (6 atoms, 6 bands): from 4 s (69 irreducible k-points) to 9 s (1,168 irreducible k-points) on 4 vCPUs (AMD EPYC), summing to 22 s.", "BoltzTraP2, band interpolation and Boltzmann transport (6 atoms, 6 bands, 3,329 irreducible k-points): 51 s on 32 vCPUs (AMD EPYC).", "Together these used 63 vCPU-minutes."]}}